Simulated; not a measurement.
{"formula": "Mg5Pt6Ag", "space_group": "Immm", "property": "Bader charges", "method": {"name": "r²SCAN, with Bader's analysis of the density", "program": "our DFT code", "known_error": "In our tests on over 100 crystals, our DFT code's and VASP's mean charges of an element differed by 0.01 e in the median, and by about 0.3 e at most, in perchlorates, where our DFT code's match a calculation with all the electrons."}, "notes": ["Sites are numbered by element in the order of the structure's list, and are given only where an element's atoms differ by 0.05 e or more.", "A Bader charge is not an oxidation state: in a salt it's usually smaller, and in an alloy it also counts how the atoms share the space.", "Our own script averages the atoms' charges, and gives any maximum of the density on a bond between two like atoms of a non-metal or metalloid to those atoms.", "Electrons between the atoms, as in an electride, count as an atom's unless the density has a maximum there.", "The values leave out spin–orbit coupling."], "values": {"mean_charges_e": {"Mg": 1.63, "Pt": -1.35, "Ag": -0.04}, "charges_of_unlike_sites_e": {"Pt1": -1.28, "Pt2": -1.38}, "mean_basin_volumes_Å3": {"Mg": 5.1, "Pt": 24.2, "Ag": 16.2}}, "structure": {"cell": {"a": 4.139, "b": 7.278, "c": 12.402}, "sites": [["Mg", "2a", 0, 0, 0], ["Mg", "4i", 0, 0, 0.3419], ["Mg", "4j", 0.5, 0, 0.1706], ["Pt", "4h", 0, 0.2647, 0.5], ["Pt", "8l", 0, 0.2424, 0.1686], ["Ag", "2d", 0.5, 0, 0.5]], "relaxed_in": "r²SCAN", "starting_structure": "a calculated one from the Alexandria database"}, "ground_state": {"method": "r²SCAN", "program": "our DFT code", "energy_above_hull_meV_per_atom": 15, "magnetic_order": "none"}, "run_times": {"this_property": ["Our DFT code, r²SCAN single point with Bader charges (12 atoms, 480 k-points): 33 s on 4 vCPUs (AMD EPYC)."]}}